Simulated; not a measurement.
{"material": "amorphous SiO₂/largely crystalline HfO₂ with an oxide layer of 50% Ba and 50% Ca", "family": "dipole layers between amorphous silica and largely crystalline hafnia", "design": {"dopant": "Ca", "codopant": "Ba", "share": 50}, "added_cations_1e14_per_cm2": {"Ba": 3.63, "Ca": 3.63}, "method": "Learned potentials made this structure. NEP89 quenched the two films, and PET-MAD relaxed them, and then, with every mass set to 25 u, melted the middle of the stack at 5000 K, held it at 3200 K for 4.5 ps, cooled it to 1400 K in 9 ps and then to 100 K, and relaxed it. r²SCAN at 500 eV (PAW, Γ point, dipole correction) then relaxed it for up to 12 steps, towards 0.12 eV/Å. Atoms tagged 0 stayed where the potentials put them, and those tagged 2 moved as one body. The undoped stacks' and crystalline oxides' values were calculated beforehand in the DFT code, with the same PAW files. A threshold shift is the vacuum step of a blank, which is the same stack with a layer of HfO₂, less this stack's.", "check_against_measurements": "This method missed its check: for six elements, differences between mean shifts were 0.32 V off, where 0.25 was allowed and predicting no change gives 0.44. That supports a large change's direction, and not its size. The other quantities are unchecked. No measured shift was compared for Ba. No measured shift was compared for Ca.", "limits": "There is no silicon channel, gate metal or fixed charge, and the layer was put at the interface by hand. The potentials have no explicit long-range electrostatics. PET-MAD's energies favour large dipoles more than r²SCAN's do, so it probably exaggerates differences between layers. The slab's free faces can set its gap. The melt's height is fixed by an assumed volume for each oxide, which the added thickness mostly repeats.", "note": "This is one small glass. Its step scatters from glass to glass by 0.6 to 1.2 V, depending on the layer, so only the mean of many is a prediction. A state's shares are as the DFT code divides it among the atoms, and another division would give other shares.", "zero_of_the_shifts": "The blank only adds HfO₂ to HfO₂, which should shift nothing, yet its vacuum step lies 0.26 ± 0.05 V from that of the stack with no layer, for an unknown cause. So the zero of these shifts is unsure by about that much, and those from the blank were mostly more negative than the measured ones.", "threshold_shift_of_all_cells_V": {"mean": -1.093, "standard_error": 0.077, "cells": 128, "mean_from_the_stack_with_no_layer": -0.828}, "r2SCAN": {"vacuum_step_hafnia_less_silica_eV": -0.978, "slab_gap_eV": 4.497, "highest_filled_state_shares": {"O": 0.95, "Si": 0.0, "Hf": 0.05, "Ba": 0.0, "Ca": 0.0}, "lowest_empty_state_shares": {"O": 0.43, "Si": 0.01, "Hf": 0.53, "Ba": 0.03, "Ca": 0.01}, "threshold_shift_V": -0.846, "largest_force_left_eV_per_angstrom": 0.08, "dopants": {"Ba": {"effective_coordination_number": 5.1, "oxygen_bond_angstrom": 2.662, "share_of_its_oxygens_on_Si": 0.41, "share_of_its_oxygens_on_Hf": 0.59}, "Ca": {"effective_coordination_number": 5.49, "oxygen_bond_angstrom": 2.365, "share_of_its_oxygens_on_Si": 0.44, "share_of_its_oxygens_on_Hf": 0.56}}, "Si_O_Si_bridges": 45, "oxygens_on_one_Si": 6, "O_O_bonds": 0}, "structure_from_the_learned_potentials": {"cell_angstrom": [10.5, 10.5, 29.0], "elements": "O Si O O O O O O Si Si O O O Si O O O Si O O Si O O O Si Si O Si Si Si Si O O O O O O Si Si O Si O Si O O O O O Si Si O O O Si O O O Si O O Si O Si O O Si Si O O O O O Hf O O O Hf O O O O O O O O O Hf O Hf O O O O O O O Hf O O O O O Hf O Hf O O O Hf O Hf Hf Hf O O O Hf O Hf Hf O O O Hf Hf O Hf O Hf O O Hf O O O Hf O Hf Hf Hf O Hf O O Ba O O O O O O Ca Ba Ca Ca Ba O O Ba Ca", "tags": "1100001100011111010100011011000110001000100101011100010010010101011010002121112222112222121221221112211112122222121211112112212221221111121221111111111111111111", "positions_angstrom": [[8.886, 3.981, 12.481], [0.806, 1.079, 9.435], [7.84, 9.416, 5.77], [8.157, 5.403, 7.56], [1.144, 0.239, 6.017], [3.814, 4.537, 5.758], [7.199, 9.094, 10.527], [7.145, 0.891, 9.503], [5.002, 1.686, 6.292], [2.759, 5.348, 6.72], [5.724, 2.92, 5.547], [4.28, 1.339, 12.222], [4.882, 10.199, 10.214], [4.581, 10.261, 11.797], [5.924, 6.233, 12.879], [3.43, 6.368, 12.27], [7.448, 3.324, 9.068], [9.632, 4.96, 11.49], [1.737, 1.59, 8.139], [3.253, 9.41, 12.174], [8.158, 5.497, 5.932], [0.932, 2.723, 5.819], [3.029, 6.828, 6.139], [9.151, 5.039, 9.943], [9.803, 8.039, 11.761], [9.995, 9.21, 8.822], [9.798, 8.46, 10.222], [1.455, 3.24, 11.377], [6.322, 9.556, 6.336], [4.019, 7.942, 6.754], [8.679, 4.283, 8.61], [5.113, 5.664, 10.2], [9.659, 6.484, 12.109], [1.177, 5.092, 6.619], [6.14, 9.698, 7.954], [0.122, 8.522, 5.774], [1.489, 0.003, 10.522], [4.744, 5.787, 8.616], [5.435, 4.437, 6.001], [9.903, 0.354, 8.872], [4.813, 5.667, 11.864], [5.652, 0.36, 5.676], [0.051, 3.935, 6.397], [4.687, 4.016, 12.344], [9.838, 3.474, 7.792], [5.38, 2.661, 10.266], [8.956, 8.503, 7.81], [2.89, 3.071, 10.64], [1.663, 9.878, 12.05], [6.347, 2.213, 9.102], [4.578, 7.365, 8.191], [5.369, 8.294, 5.922], [9.338, 4.465, 5.443], [7.388, 9.69, 12.07], [8.583, 6.984, 5.532], [2.973, 9.179, 6.664], [0.444, 2.298, 10.476], [1.333, 9.26, 6.621], [5.412, 1.902, 7.838], [0.776, 4.719, 11.351], [9.041, 8.372, 6.188], [7.799, 0.667, 12.366], [1.845, 1.586, 6.519], [8.583, 8.694, 12.656], [5.596, 4.886, 7.563], [4.294, 2.777, 11.377], [6.347, 10.002, 9.5], [3.397, 1.702, 6.11], [0.757, 8.523, 12.309], [3.217, 5.222, 8.303], [0.969, 8.95, 8.177], [6.674, 5.241, 5.302], [6.475, 7.838, 23.271], [6.991, 4.013, 18.608], [10.431, 6.099, 23.645], [1.372, 6.187, 19.654], [8.028, 9.732, 18.244], [1.28, 2.481, 19.383], [2.373, 9.595, 23.692], [5.178, 9.587, 23.641], [2.692, 4.34, 21.868], [10.472, 4.351, 21.681], [3.968, 9.649, 20.088], [6.839, 1.185, 18.373], [2.374, 6.09, 23.686], [7.948, 0.841, 21.88], [6.474, 0.838, 23.268], [7.62, 9.592, 23.698], [0.43, 4.448, 19.575], [10.478, 0.842, 21.684], [9.208, 9.634, 20.058], [10.424, 2.602, 23.635], [2.697, 0.84, 21.877], [3.823, 7.78, 17.88], [5.228, 7.832, 21.683], [7.95, 7.845, 21.887], [5.533, 0.41, 16.16], [4.235, 0.696, 17.732], [9.212, 2.505, 19.999], [5.221, 4.337, 21.675], [2.368, 2.594, 23.687], [4.417, 2.611, 19.858], [5.185, 0.684, 19.525], [0.969, 7.473, 17.418], [0.205, 3.696, 16.301], [10.48, 7.856, 21.692], [4.2, 9.906, 15.157], [7.944, 4.346, 21.875], [3.812, 6.089, 22.158], [7.615, 2.592, 23.686], [9.062, 6.095, 22.171], [1.224, 4.344, 23.264], [2.664, 6.224, 17.295], [5.227, 0.834, 21.68], [1.164, 9.615, 19.228], [5.177, 6.083, 23.637], [4.907, 7.866, 19.524], [7.266, 9.828, 16.373], [0.167, 7.797, 19.356], [8.03, 5.874, 18.261], [5.173, 2.59, 23.634], [8.899, 7.869, 18.063], [4.031, 6.098, 20.129], [1.23, 7.845, 23.275], [1.224, 0.844, 23.269], [6.338, 9.355, 19.242], [3.813, 9.591, 22.163], [7.62, 6.088, 23.696], [9.057, 2.595, 22.161], [9.328, 6.042, 19.97], [10.43, 9.603, 23.656], [3.808, 2.591, 22.157], [9.484, 0.734, 17.987], [2.957, 6.486, 15.375], [6.343, 6.433, 19.146], [8.329, 2.541, 18.133], [5.323, 2.096, 15.273], [6.47, 4.339, 23.263], [0.166, 0.796, 19.646], [9.066, 9.595, 22.175], [2.698, 7.843, 21.88], [5.204, 4.569, 19.453], [9.559, 4.325, 18.046], [1.585, 2.278, 15.971], [2.213, 9.667, 16.859], [1.708, 3.026, 12.95], [4.135, 4.724, 17.819], [1.353, 0.331, 13.279], [1.505, 4.511, 17.655], [7.794, 5.889, 16.326], [5.792, 9.514, 12.63], [4.369, 7.777, 13.927], [9.649, 1.737, 13.548], [3.008, 1.62, 14.28], [2.993, 2.747, 17.827], [6.835, 4.234, 14.451], [0.174, 5.078, 14.983], [8.877, 2.732, 16.149], [9.456, 7.386, 15.392], [1.886, 5.372, 13.548]]}, "structure_after_r2SCAN": {"cell_angstrom": [10.5, 10.5, 29.0], "elements": "O Si O O O O O O Si Si O O O Si O O O Si O O Si O O O Si Si O Si Si Si Si O O O O O O Si Si O Si O Si O O O O O Si Si O O O Si O O O Si O O Si O Si O O Si Si O O O O O Hf O O O Hf O O O O O O O O O Hf O Hf O O O O O O O Hf O O O O O Hf O Hf O O O Hf O Hf Hf Hf O O O Hf O Hf Hf O O O Hf Hf O Hf O Hf O O Hf O O O Hf O Hf Hf Hf O Hf O O Ba O O O O O O Ca Ba Ca Ca Ba O O Ba Ca", "tags": "1100001100011111010100011011000110001000100101011100010010010101011010002121112222112222121221221112211112122222121211112112212221221111121221111111111111111111", "positions_angstrom": [[8.877, 4.01, 12.36], [0.785, 1.101, 9.418], [7.84, 9.416, 5.77], [8.157, 5.403, 7.56], [1.144, 0.239, 6.017], [3.814, 4.537, 5.758], [7.145, 9.071, 10.502], [7.129, 0.89, 9.507], [5.002, 1.686, 6.292], [2.759, 5.348, 6.72], [5.724, 2.92, 5.547], [4.18, 1.399, 12.123], [4.842, 10.236, 10.174], [4.526, 10.321, 11.756], [5.864, 6.326, 12.795], [3.389, 6.485, 12.111], [7.448, 3.324, 9.068], [9.624, 5.019, 11.414], [1.737, 1.59, 8.139], [3.211, 9.444, 12.119], [8.158, 5.497, 5.932], [0.932, 2.723, 5.819], [3.029, 6.828, 6.139], [9.11, 5.128, 9.89], [9.77, 8.077, 11.743], [9.995, 9.21, 8.822], [9.775, 8.476, 10.212], [1.431, 3.325, 11.236], [6.322, 9.556, 6.336], [4.019, 7.942, 6.754], [8.679, 4.283, 8.61], [5.147, 5.668, 10.17], [9.648, 6.522, 12.078], [1.177, 5.092, 6.619], [6.14, 9.698, 7.954], [0.122, 8.522, 5.774], [1.447, 0.048, 10.528], [4.744, 5.787, 8.616], [5.435, 4.437, 6.001], [9.903, 0.354, 8.872], [4.761, 5.739, 11.793], [5.652, 0.36, 5.676], [0.051, 3.935, 6.397], [4.578, 4.096, 12.274], [9.838, 3.474, 7.792], [5.39, 2.708, 10.26], [8.956, 8.503, 7.81], [2.863, 3.135, 10.501], [1.634, 9.916, 12.045], [6.346, 2.217, 9.103], [4.578, 7.365, 8.191], [5.369, 8.294, 5.922], [9.338, 4.465, 5.443], [7.334, 9.709, 12.024], [8.583, 6.984, 5.532], [2.973, 9.179, 6.664], [0.403, 2.355, 10.395], [1.333, 9.26, 6.621], [5.412, 1.902, 7.838], [0.758, 4.806, 11.188], [9.041, 8.372, 6.188], [7.77, 0.685, 12.259], [1.845, 1.586, 6.519], [8.535, 8.721, 12.62], [5.596, 4.886, 7.563], [4.237, 2.846, 11.299], [6.314, 10.011, 9.492], [3.397, 1.702, 6.11], [0.718, 8.562, 12.305], [3.217, 5.222, 8.303], [0.969, 8.95, 8.177], [6.674, 5.241, 5.302], [6.242, 8.072, 22.88], [6.77, 4.221, 18.242], [10.198, 6.333, 23.253], [1.156, 6.432, 19.295], [7.832, 9.936, 17.866], [1.033, 2.716, 19.044], [2.14, 9.829, 23.3], [4.945, 9.821, 23.25], [2.458, 4.574, 21.476], [10.239, 4.585, 21.29], [3.752, 9.878, 19.698], [6.598, 1.384, 17.924], [2.14, 6.324, 23.294], [7.714, 1.075, 21.489], [6.24, 1.072, 22.876], [7.386, 9.826, 23.306], [0.207, 4.696, 19.222], [10.245, 1.076, 21.293], [8.984, 9.872, 19.673], [10.19, 2.837, 23.244], [2.464, 1.074, 21.485], [3.634, 8.024, 17.497], [4.995, 8.066, 21.291], [7.717, 8.079, 21.495], [5.403, 0.595, 15.883], [3.996, 0.937, 17.373], [8.952, 2.704, 19.617], [4.988, 4.571, 21.284], [2.134, 2.828, 23.295], [4.193, 2.841, 19.485], [4.958, 0.905, 19.142], [0.762, 7.698, 17.07], [0.018, 3.903, 15.996], [10.247, 8.09, 21.3], [4.071, 10.084, 14.891], [7.711, 4.58, 21.483], [3.578, 6.323, 21.767], [7.381, 2.826, 23.295], [8.829, 6.329, 21.779], [0.99, 4.578, 22.873], [2.466, 6.444, 17.021], [4.994, 1.068, 21.288], [0.94, 9.849, 18.856], [4.943, 6.317, 23.245], [4.7, 8.098, 19.149], [7.135, 9.985, 15.988], [-0.052, 8.038, 18.992], [7.808, 6.076, 17.916], [4.939, 2.824, 23.242], [8.69, 8.075, 17.712], [3.795, 6.332, 19.724], [0.996, 8.079, 22.883], [0.991, 1.078, 22.878], [6.114, 9.586, 18.828], [3.58, 9.825, 21.772], [7.386, 6.322, 23.304], [8.824, 2.829, 21.77], [9.115, 6.264, 19.596], [10.196, 9.837, 23.264], [3.575, 2.825, 21.765], [9.265, 0.953, 17.594], [2.761, 6.672, 15.106], [6.114, 6.652, 18.759], [8.1, 2.75, 17.758], [5.202, 2.247, 14.958], [6.236, 4.573, 22.872], [-0.065, 1.023, 19.264], [8.833, 9.829, 21.784], [2.465, 8.077, 21.488], [4.99, 4.8, 19.078], [9.342, 4.53, 17.692], [1.367, 2.451, 15.704], [2.007, 9.887, 16.468], [1.664, 3.124, 12.803], [3.924, 4.925, 17.448], [1.318, 0.358, 13.279], [1.299, 4.733, 17.336], [7.605, 6.087, 15.994], [5.744, 9.584, 12.584], [4.31, 7.878, 13.827], [9.615, 1.789, 13.404], [2.938, 1.794, 14.139], [2.769, 2.956, 17.536], [6.773, 4.311, 14.229], [0.032, 5.268, 14.686], [8.691, 2.942, 15.792], [9.317, 7.571, 15.119], [1.78, 5.557, 13.325]]}, "run_times": ["melt and quench of 2 cells with the learned potential PET-MAD, 64 runs (160 atoms): 1,966 to 6,242 s each on 4 vCPUs (AMD EPYC, Intel Xeon).", "r²SCAN relaxation, 128 runs (160 atoms): 118 to 1,112 s each on 16 vCPUs (AMD EPYC, Intel Xeon).", "HSE06 single point, 4 runs (160 atoms): 519 to 1,405 s each on 16 vCPUs (AMD EPYC, Intel Xeon)."]}